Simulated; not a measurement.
{"formula": "RbBa2(N3)5", "space_group": "P2/c", "property": "spin–orbit splittings at the band edges", "method": {"name": "r²SCAN with spin–orbit coupling", "program": "dft", "known_error": "In our tests on 11 semiconductors with no atom heavier than tellurium, r²SCAN's split-off energies were typically 5% under the measured ones (in Carrier and Wei, arXiv:cond-mat/0403409), while its gaps are usually too narrow, and its spin splittings have had only one test against measurement (Sakano et al., arXiv:1205.3005)."}, "notes": ["The bands, and so the gap, were made self-consistent with spin–orbit coupling, with no atom moved.", "The crystal has an inversion, which with time reversal keeps every level twofold, so no band's spins are split.", "Coordinates of k are in the reciprocal axes of the conventional cell.", "The remaining notes are on the crystal's structure and ground state.", "r²SCAN makes azides too stable beside N₂. So an azide can seem stable though the real one would release energy by giving off N₂.", "The gap in r²SCAN is typically 20 to 30% too narrow, by our tests."], "structure": {"cell": {"a": 8.705, "b": 5.642, "c": 14.606, "beta": 126.47}, "sites": [["Rb", "2e", 0, 0.0785, 0.25], ["Ba", "4g", 0.3126, 0.4974, 0.0502], ["N", "2a", 0, 0, 0], ["N", "2d", 0.5, 0, 0], ["N", "2f", 0.5, 0.0046, 0.25], ["N", "2f", 0.5, 0.2122, 0.25], ["N", "2f", 0.5, 0.7968, 0.25], ["N", "4g", 0.0889, 0.4937, 0.1365], ["N", "4g", 0.1336, 0.0037, 0.9985], ["N", "4g", 0.1626, 0.4398, 0.7305], ["N", "4g", 0.2353, 0.3751, 0.8239], ["N", "4g", 0.4277, 0.1733, 0.4468]], "relaxed_in": "r²SCAN", "starting_structure": "a measured one from the Crystallography Open Database"}, "values": {"r²SCAN_gap_without_the_coupling_eV": 4.27, "r²SCAN_gap_with_the_coupling_eV": 4.27, "valence_top_at": "Γ", "conduction_bottom_at": "zone-boundary point k = (0, 0.5, 0)", "valence_spin_splitting_meV": 0, "valence_spin_splitting_coefficient_α_eV_Å": 0, "conduction_spin_splitting_meV": 0, "conduction_spin_splitting_coefficient_α_eV_Å": 0}, "ground_state": {"method": "r²SCAN", "program": "dft", "energy_above_hull_meV_per_atom": 49, "magnetic_order": "none"}, "notes_on_the_results": {"notes": ["Without the coupling, neither edge is a threefold level that lies clear of the other bands, so no split-off energy is given."]}, "run_times": {"this_property": ["r²SCAN+SOC single point with band energies (36 atoms, 18 k-points, with a search for the band edges over many further k-points): 52 s on 16 vCPUs (AMD EPYC)."]}}